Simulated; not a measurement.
{"material": "Zn on Ga₂AsSb(001)", "family": "semiconductors under one contact", "design": {"semiconductor": "Ga2AsSb", "face": "(001)", "contact": "Zn"}, "name": "Zn on Ga₂AsSb(001)", "semiconductor": "Ga2AsSb", "semiconductor_face": "(001)", "contact": "Zn", "contact_structure": "hcp", "contact_space_group": "P6_3/mmc", "spin": "none, so any magnetic order is left out", "terminating_element": null, "segregated_element": null, "method": "Periodic cells of alternating semiconductor and contact, each with two interfaces and its own orientation of the contact, which takes the strain. The learned potential PET-MAD chose each cell's endings and arrangement. Our DFT code then relaxed all but the semiconductor's middle in r²SCAN (PAW, 480 eV). A barrier joins r²SCAN's Fermi level to the bulk's HSE06 band edges through the electrostatic potential in that middle, with spin–orbit coupling in the valence edge. It and the interface energy are means of the cell's two interfaces. The interface energy is against the bulk semiconductor and the strained contact, whose strain energy is r²SCAN's, at the chemical potentials given, which are in the middle of any range that is left free, and against the pure element for any added atoms. What any stress in that crystal adds to their difference is taken out. The comparison with measurements doesn't test that strain energy. The interface energy with no reservoir has each cell at the potentials that favour it least, of those that the two crystals allow with the difference between the two mixed elements held as given. A relaxation has settled once its forces are under 0.12 eV/Å and the next step promises under 0.03 eV, or once they are under 0.35 eV/Å and two steps have gained under 0.03 eV.", "check_against_measurements": {"summary": "The calculated electron barriers were compared with 84 published values, for cleanly laid metals and a few silicides on 16 semiconductors, and their difference between two semiconductors under one contact was 0.42 eV off (root mean square), or 0.38 eV without two partly finished cases. Diamond, SiC, GaN and ZnO were then set aside, as their barriers had been 0.6 to 1.2 eV off in separate checks of changing the contact, and on the other eleven it was 0.30 eV off, against 0.58 eV for predicting none, with barriers that were 0.16 eV too low on average, and nearly 0.4 eV on ZnS, ZnTe and CdTe. The difference between two contacts on one III–V crystal was worse than predicting none, and so was that between two nitrides or other such compounds on Si or Ge. On Ge, counting a later comparison, six of the seven contacts that were calculated under 0.35 eV measure 0.49 to 0.60. The ordered alloys, InAs, GaSb, AlSb, AlP, BP, BAs, BeTe, CdSe, the polar faces of CdS, compound contacts on any of these but Si and Ge, hole barriers, interface energies and the effect of changing the face are unchecked.", "properties": {"electron barrier": {"bar": "missed, with an error in a change of 0.42 eV, against a bar of 0.40 and 1.50 for predicting no change, once two partly finished cases are counted", "least_change_taken_as_resolved": "0.45 eV"}}, "failed": {"a barrier's change between two contacts on one III–V crystal": "an error in a change of 0.22 eV, against a bar of 0.40 and 0.17 for predicting no change", "a barrier's change between two nitrides or other such compounds on Si or Ge": "an error in a change of 0.36 eV, against a bar of 0.40 and 0.26 for predicting no change"}}, "notes": ["arsenic's chemical potential is against its layers as r²SCAN relaxed them, which lie much further apart than in grey arsenic", "every interface is clean and at 0 K; the search lets the outer 3 to 4 Å of each crystal mix, which for a reactive metal can take up most or all of the contact, as that may be only 11 Å thick", "the search is short and can miss the lowest arrangement, and the barriers have no image lowering or band bending", "the k-mesh is shifted to leave out the zone's centre, so states at a band's very edge aren't sampled; a negative barrier means that the Fermi level lies in the band, and its size is rough", "VASP supplied the band edges' small steps from the k-mesh to the true extrema, and the spin–orbit shift", "the two mixed elements' chemical potentials differ as the energies of formation of GaAs and GaSb do, or as nearly as the contact allows", "Ga₂AsSb is an ordered crystal, which stands for the alloy with equal parts", "a parent compound's calculated gap is 0.2 to 0.4 eV too narrow, so this crystal's is probably narrower than the real alloy's"], "caution": "Some of these results are doubtful; see the notes after them.", "electron_barrier_eV": 0.36, "hole_barrier_eV": 0.05, "hse06_band_gap_eV": 0.41, "interface_energy_J_per_m2": 0.53, "interface_energy_with_no_reservoir_J_per_m2": 0.62, "values_are": "means over the cells", "cells_without_a_result": 0, "barrier_standard_error_eV": 0.1, "barrier_standard_error_is": "from the 0.14 eV by which such a contact's cells usually scatter", "chemical_potentials_against_the_elements_eV": {"Ga": -0.2, "As": -0.63, "Sb": -0.2, "Zn": 0.0}, "cells": [{"contact_face": "(0001)", "contact_strains_percent": [0.5, -3.3], "area_angstrom2": 87.2, "formula": "As20Ga40Sb25Zn91", "electron_barrier_eV": 0.46, "hole_barrier_eV": -0.05, "interface_energy_J_per_m2": 0.47, "k_mesh": [4, 4, 1], "largest_force_eV_per_angstrom": 0.065, "relaxation_settled": true, "thickest_mixed_layer_angstrom": 0.0, "contact_atoms": 91, "contact_atoms_over_3.6_angstrom_from_the_semiconductors": 73, "structure_from_the_learned_potential": {"lattice_angstrom": [[4.176, 8.351, 0.0], [-8.351, 4.176, 0.0], [-5.132, 0.635, 42.153]], "species": ["Zn", "Zn", "Zn", "Zn", "Zn", "Zn", "Zn", "Zn", "Zn", "Zn", "Zn", "Zn", "Zn", "Zn", "Zn", "Zn", "Zn", "Zn", "Zn", "Zn", "Zn", "Zn", "Zn", "Zn", "Zn", "Zn", "Zn", "Zn", "Zn", "Zn", "Zn", "Sb", "Sb", "Sb", "Sb", "Sb", "Ga", "Ga", "Ga", "Ga", "Ga", "As", "As", "As", "As", "As", "Ga", "Ga", "Ga", "Ga", "Ga", "Sb", "Sb", "Sb", "Sb", "Sb", "Ga", "Ga", "Ga", "Ga", "Ga", "As", "As", "As", "As", "As", "Ga", "Ga", "Ga", "Ga", "Ga", "Sb", "Sb", "Sb", "Sb", "Sb", "Ga", "Ga", "Ga", "Ga", "Ga", "As", "As", "As", "As", "As", "Ga", "Ga", "Ga", "Ga", "Ga", "Sb", "Sb", "Sb", "Sb", "Sb", "Ga", "Ga", "Ga", "Ga", "Ga", "As", "As", "As", "As", "As", "Ga", "Ga", "Ga", "Ga", "Ga", "Sb", "Sb", "Sb", "Sb", "Sb", "Zn", "Zn", "Zn", "Zn", "Zn", "Zn", "Zn", "Zn", "Zn", "Zn", "Zn", "Zn", "Zn", "Zn", "Zn", "Zn", "Zn", "Zn", "Zn", "Zn", "Zn", "Zn", "Zn", "Zn", "Zn", "Zn", "Zn", "Zn", "Zn", "Zn", "Zn", "Zn", "Zn", "Zn", "Zn", "Zn", "Zn", "Zn", "Zn", "Zn", "Zn", "Zn", "Zn", "Zn", "Zn", "Zn", "Zn", "Zn", "Zn", "Zn", "Zn", "Zn", "Zn", "Zn", "Zn", "Zn", "Zn", "Zn", "Zn", "Zn"], "cartesian_positions_angstrom": [[2.176, 8.288, -15.979], [-3.431, 4.098, -15.903], [-4.852, 8.268, -15.926], [-0.353, 7.385, -15.753], [-2.34, 9.048, -15.864], [-0.94, 4.854, -15.95], [1.004, 3.226, -15.617], [-5.921, 3.237, -15.721], [-4.276, 10.707, -15.294], [0.227, 9.918, -15.456], [-5.372, 5.772, -15.307], [-2.882, 6.577, -15.409], [-1.472, 2.39, -15.145], [1.55, 5.772, -15.312], [-7.887, 4.892, -15.42], [-2.24, 4.902, -13.435], [0.815, 8.261, -13.384], [-6.146, 8.252, -13.312], [-3.677, 9.142, -13.066], [-4.761, 4.136, -13.227], [-1.191, 9.952, -13.306], [-3.103, 11.779, -13.236], [-1.707, 7.469, -13.168], [-0.287, 3.335, -12.926], [-4.176, 6.643, -12.793], [-0.924, 0.782, -12.899], [0.224, 5.795, -12.749], [2.69, 6.635, -12.777], [-2.842, 2.472, -12.735], [-6.565, 5.801, -12.384], [-2.222, 10.567, -11.046], [0.09, 2.078, -10.385], [-3.965, 2.082, -10.286], [-0.582, 6.274, -10.192], [-4.649, 10.426, -10.248], [-3.507, 6.274, -10.2], [-0.04, 4.14, -8.702], [4.132, 8.369, -8.731], [-4.081, 4.161, -8.676], [-0.017, 8.366, -8.656], [-4.146, 8.354, -8.674], [-6.25, 4.199, -7.371], [2.079, 4.147, -7.336], [2.079, 8.337, -7.289], [-2.062, 4.134, -7.226], [-2.088, 8.435, -7.25], [-2.085, 10.511, -5.908], [-6.271, 6.254, -5.937], [2.09, 6.236, -5.929], [-2.094, 2.054, -5.887], [-2.083, 6.287, -5.913], [-4.176, 2.088, -4.326], [-4.176, 6.264, -4.326], [-4.176, 10.439, -4.326], [0.0, 2.088, -4.326], [0.0, 6.264, -4.326], [-4.176, 4.176, -2.748], [-4.176, 8.351, -2.748], [0.0, 0.0, -2.748], [0.0, 4.176, -2.748], [0.0, 8.351, -2.748], [-6.264, 4.176, -1.374], [2.088, 4.176, -1.374], [2.088, 8.351, -1.374], [-2.088, 4.176, -1.374], [-2.088, 8.351, -1.374], [-2.088, 10.439, 0.0], [-6.264, 6.264, 0.0], [2.088, 6.264, 0.0], [-2.088, 2.088, 0.0], [-2.088, 6.264, 0.0], [-4.176, 2.088, 1.579], [-4.176, 6.264, 1.579], [-4.176, 10.439, 1.579], [0.0, 2.088, 1.579], [0.0, 6.264, 1.579], [-4.176, 4.176, 3.158], [-4.176, 8.351, 3.158], [0.0, 0.0, 3.158], [0.0, 4.176, 3.158], [0.0, 8.351, 3.158], [-6.264, 4.176, 4.531], [2.088, 4.176, 4.531], [2.088, 8.351, 4.531], [-2.088, 4.176, 4.531], [-2.088, 8.351, 4.531], [-2.079, 10.44, 5.908], [-6.281, 6.265, 5.91], [2.101, 6.264, 5.91], [-2.099, 2.089, 5.91], [-2.092, 6.264, 5.906], [0.006, 6.283, 7.478], [-4.189, 6.236, 7.481], [-4.156, 10.47, 7.498], [-0.022, 2.046, 7.501], [-4.178, 2.087, 7.512], [-0.062, 4.173, 9.013], [-4.115, 8.347, 9.016], [0.084, 8.349, 9.101], [-4.263, 4.173, 9.107], [-8.349, 4.168, 9.162], [-6.267, 8.348, 10.284], [-2.166, 4.174, 10.414], [-2.009, 8.353, 10.413], [2.129, 8.325, 10.586], [-6.305, 4.183, 10.598], [-2.096, 6.267, 11.778], [-6.281, 6.401, 11.815], [2.096, 6.114, 11.821], [-2.112, 2.147, 11.898], [-2.073, 10.363, 11.931], [-4.156, 6.823, 13.361], [-0.03, 5.688, 13.384], [-0.002, 2.785, 13.396], [-4.198, 9.723, 13.416], [0.012, 10.374, 13.518], [-3.97, 3.532, 15.697], [-0.322, 9.175, 15.92], [-3.42, 5.997, 15.88], [-0.878, 6.715, 15.942], [0.546, 2.576, 16.064], [-4.741, 10.141, 16.045], [1.104, 5.11, 16.192], [-1.947, 1.759, 16.183], [-5.36, 7.646, 16.509], [-1.58, 4.276, 16.46], [-2.202, 10.938, 16.449], [-8.365, 4.255, 16.451], [-2.754, 8.405, 16.528], [-5.843, 5.094, 16.476], [1.623, 7.632, 16.558], [-3.521, 2.106, 18.25], [-0.374, 5.46, 18.487], [-4.276, 8.751, 18.783], [-4.789, 6.233, 18.724], [-0.92, 2.932, 18.705], [-7.351, 5.449, 18.762], [-1.761, 9.591, 18.864], [2.107, 6.231, 18.836], [-3.729, 11.273, 18.872], [-5.36, 3.743, 19.006], [2.649, 8.769, 18.907], [0.171, 7.929, 19.097], [-2.282, 7.076, 19.096], [-2.876, 4.535, 19.059], [1.572, 3.737, 19.176], [0.975, 5.296, 21.246], [0.41, 2.78, 21.5], [-0.121, 0.259, 21.38], [-4.841, 10.267, 21.221], [-0.968, 6.96, 21.673], [-1.512, 4.41, 21.462], [-2.106, 1.956, 20.975], [1.58, 7.778, 21.547], [-2.897, 8.609, 21.382], [-3.474, 6.089, 21.262], [-4.002, 3.56, 21.669], [-0.359, 9.457, 21.304], [-5.409, 7.762, 21.665], [-5.954, 5.283, 21.259], [-2.328, 11.126, 21.365], [2.101, 6.423, 24.087], [1.5, 3.883, 24.056], [-7.413, 5.521, 23.694], [-3.725, 11.373, 24.366], [0.128, 8.086, 23.989], [-0.431, 5.521, 23.779], [-1.007, 3.014, 24.23], [2.598, 8.933, 23.74], [-1.796, 9.739, 23.701], [-2.361, 7.197, 24.317], [-2.952, 4.732, 23.78], [-3.51, 2.226, 24.38], [-4.307, 8.951, 23.737], [-4.853, 6.432, 24.05], [-5.449, 3.89, 24.04]]}, "structure_relaxed_in_r2scan": {"lattice_angstrom": [[4.176, 8.351, 0.0], [-8.351, 4.176, 0.0], [-5.008, 0.49, 42.033]], "species": ["Zn", "Zn", "Zn", "Zn", "Zn", "Zn", "Zn", "Zn", "Zn", "Zn", "Zn", "Zn", "Zn", "Zn", "Zn", "Zn", "Zn", "Zn", "Zn", "Zn", "Zn", "Zn", "Zn", "Zn", "Zn", "Zn", "Zn", "Zn", "Zn", "Zn", "Zn", "Sb", "Sb", "Sb", "Sb", "Sb", "Ga", "Ga", "Ga", "Ga", "Ga", "As", "As", "As", "As", "As", "Ga", "Ga", "Ga", "Ga", "Ga", "Sb", "Sb", "Sb", "Sb", "Sb", "Ga", "Ga", "Ga", "Ga", "Ga", "As", "As", "As", "As", "As", "Ga", "Ga", "Ga", "Ga", "Ga", "Sb", "Sb", "Sb", "Sb", "Sb", "Ga", "Ga", "Ga", "Ga", "Ga", "As", "As", "As", "As", "As", "Ga", "Ga", "Ga", "Ga", "Ga", "Sb", "Sb", "Sb", "Sb", "Sb", "Ga", "Ga", "Ga", "Ga", "Ga", "As", "As", "As", "As", "As", "Ga", "Ga", "Ga", "Ga", "Ga", "Sb", "Sb", "Sb", "Sb", "Sb", "Zn", "Zn", "Zn", "Zn", "Zn", "Zn", "Zn", "Zn", "Zn", "Zn", "Zn", "Zn", "Zn", "Zn", "Zn", "Zn", "Zn", "Zn", "Zn", "Zn", "Zn", "Zn", "Zn", "Zn", "Zn", "Zn", "Zn", "Zn", "Zn", "Zn", "Zn", "Zn", "Zn", "Zn", "Zn", "Zn", "Zn", "Zn", "Zn", "Zn", "Zn", "Zn", "Zn", "Zn", "Zn", "Zn", "Zn", "Zn", "Zn", "Zn", "Zn", "Zn", "Zn", "Zn", "Zn", "Zn", "Zn", "Zn", "Zn", "Zn"], "cartesian_positions_angstrom": [[2.151, 8.122, -15.872], [-3.404, 3.931, -15.857], [-4.865, 8.12, -15.821], [-0.381, 7.263, -15.75], [-2.372, 8.944, -15.839], [-0.928, 4.738, -15.84], [1.012, 3.055, -15.337], [-5.936, 3.101, -15.763], [-4.331, 10.599, -15.31], [0.219, 9.788, -15.632], [-5.408, 5.601, -15.84], [-2.92, 6.436, -15.528], [-1.488, 2.255, -15.246], [1.542, 5.602, -15.608], [-7.923, 4.766, -15.761], [-2.31, 4.994, -13.323], [0.758, 8.34, -13.349], [-6.222, 8.391, -13.214], [-3.725, 9.207, -13.071], [-4.836, 4.262, -13.382], [-1.202, 10.061, -13.402], [-3.187, 11.802, -13.259], [-1.776, 7.541, -13.357], [-0.384, 3.395, -12.953], [-4.218, 6.706, -12.723], [-0.95, 0.875, -12.847], [0.147, 5.907, -12.694], [2.632, 6.699, -12.731], [-2.933, 2.527, -12.765], [-6.631, 5.882, -12.564], [-2.206, 10.436, -11.057], [0.262, 2.102, -10.367], [-3.944, 2.105, -10.269], [-0.575, 6.289, -10.131], [-4.63, 10.431, -10.232], [-3.489, 6.294, -10.162], [-0.032, 4.151, -8.671], [4.159, 8.382, -8.727], [-4.083, 4.18, -8.65], [-0.006, 8.393, -8.626], [-4.138, 8.36, -8.631], [-6.245, 4.211, -7.346], [2.084, 4.153, -7.302], [2.099, 8.346, -7.28], [-2.056, 4.131, -7.208], [-2.078, 8.448, -7.223], [-2.083, 10.523, -5.893], [-6.269, 6.259, -5.919], [2.094, 6.247, -5.918], [-2.092, 2.047, -5.878], [-2.081, 6.29, -5.908], [-4.176, 2.088, -4.326], [-4.176, 6.264, -4.326], [-4.176, 10.439, -4.326], [0.0, 2.088, -4.326], [0.0, 6.264, -4.326], [-4.176, 4.176, -2.748], [-4.176, 8.351, -2.748], [0.0, 0.0, -2.748], [0.0, 4.176, -2.748], [0.0, 8.351, -2.748], [-6.264, 4.176, -1.374], [2.088, 4.176, -1.374], [2.088, 8.351, -1.374], [-2.088, 4.176, -1.374], [-2.088, 8.351, -1.374], [-2.088, 10.439, 0.0], [-6.264, 6.264, 0.0], [2.088, 6.264, 0.0], [-2.088, 2.088, 0.0], [-2.088, 6.264, 0.0], [-4.176, 2.088, 1.579], [-4.176, 6.264, 1.579], [-4.176, 10.439, 1.579], [0.0, 2.088, 1.579], [0.0, 6.264, 1.579], [-4.176, 4.176, 3.158], [-4.176, 8.351, 3.158], [0.0, 0.0, 3.158], [0.0, 4.176, 3.158], [0.0, 8.351, 3.158], [-6.264, 4.176, 4.531], [2.088, 4.176, 4.531], [2.088, 8.351, 4.531], [-2.088, 4.176, 4.531], [-2.088, 8.351, 4.531], [-2.075, 10.439, 5.902], [-6.271, 6.267, 5.908], [2.099, 6.262, 5.907], [-2.09, 2.09, 5.901], [-2.088, 6.265, 5.904], [0.007, 6.294, 7.474], [-4.181, 6.251, 7.478], [-4.154, 10.483, 7.481], [-0.014, 2.058, 7.486], [-4.169, 2.096, 7.489], [-0.068, 4.18, 8.998], [-4.099, 8.37, 9.0], [0.104, 8.37, 9.08], [-4.265, 4.176, 9.081], [-8.344, 4.181, 9.132], [-6.261, 8.372, 10.245], [-2.169, 4.171, 10.385], [-1.992, 8.382, 10.381], [2.14, 8.357, 10.562], [-6.301, 4.19, 10.561], [-2.082, 6.28, 11.702], [-6.265, 6.415, 11.753], [2.095, 6.143, 11.78], [-2.094, 2.166, 11.904], [-2.07, 10.381, 11.911], [-4.131, 6.818, 13.28], [-0.046, 5.753, 13.317], [0.047, 2.85, 13.34], [-4.207, 9.717, 13.365], [0.009, 10.446, 13.519], [-3.942, 3.514, 15.792], [-0.282, 9.213, 15.911], [-3.435, 6.014, 15.803], [-0.81, 6.718, 15.852], [0.529, 2.594, 15.965], [-4.679, 10.146, 15.986], [1.128, 5.104, 16.456], [-1.935, 1.787, 16.427], [-5.302, 7.645, 16.551], [-1.522, 4.304, 16.454], [-2.171, 10.951, 16.616], [-8.33, 4.284, 16.542], [-2.719, 8.423, 16.521], [-5.849, 5.136, 16.532], [1.689, 7.611, 16.496], [-3.615, 2.133, 18.38], [-0.46, 5.504, 18.614], [-4.336, 8.803, 18.909], [-4.869, 6.29, 18.901], [-1.01, 2.977, 18.965], [-7.422, 5.479, 18.983], [-1.844, 9.623, 19.031], [2.04, 6.295, 19.047], [-3.805, 11.31, 18.989], [-5.439, 3.788, 19.081], [2.571, 8.824, 19.026], [0.097, 7.98, 19.125], [-2.37, 7.113, 19.127], [-2.949, 4.592, 19.084], [1.492, 3.797, 19.066], [1.01, 5.242, 21.42], [0.456, 2.739, 21.449], [-0.095, 0.228, 21.428], [-4.826, 10.241, 21.393], [-0.933, 6.893, 21.531], [-1.486, 4.389, 21.428], [-2.058, 1.895, 21.392], [1.578, 7.752, 21.486], [-2.873, 8.586, 21.461], [-3.442, 6.075, 21.438], [-3.985, 3.559, 21.489], [-0.371, 9.421, 21.436], [-5.374, 7.742, 21.463], [-5.942, 5.237, 21.417], [-2.321, 11.091, 21.476], [2.07, 6.315, 23.891], [1.507, 3.809, 23.859], [-7.405, 5.482, 23.792], [-3.772, 11.324, 23.87], [0.111, 7.983, 23.898], [-0.447, 5.479, 23.844], [-1.008, 2.976, 23.909], [2.612, 8.818, 23.817], [-1.839, 9.648, 23.835], [-2.39, 7.134, 23.96], [-2.96, 4.651, 23.787], [-3.524, 2.156, 23.88], [-4.344, 8.831, 23.836], [-4.892, 6.312, 23.907], [-5.462, 3.797, 23.938]]}}, {"contact_face": "(0001)", "contact_strains_percent": [4.6, -1.6], "area_angstrom2": 104.6, "formula": "As24Ga42Sb24Zn92", "electron_barrier_eV": 0.27, "hole_barrier_eV": 0.15, "interface_energy_J_per_m2": 0.59, "rough_electron_barriers_at_the_semiconductors_upper_and_lower_faces_from_the_field_in_its_middle_eV": [0.2, 0.33], "k_mesh": [4, 2, 1], "largest_force_eV_per_angstrom": 0.06, "relaxation_settled": true, "thickest_mixed_layer_angstrom": 0.0, "contact_atoms": 92, "contact_atoms_over_3.6_angstrom_from_the_semiconductors": 66, "structure_from_the_learned_potential": {"lattice_angstrom": [[8.351, 4.176, 0.0], [-8.351, 8.351, 0.0], [-0.874, 2.838, 36.123]], "species": ["Zn", "Zn", "Zn", "Zn", "Zn", "Zn", "Zn", "Zn", "Zn", "Zn", "Zn", "Zn", "Zn", "Zn", "Zn", "Zn", "Zn", "Zn", "Zn", "Zn", "Zn", "Zn", "Zn", "Zn", "Zn", "Zn", "Zn", "Zn", "Zn", "Zn", "Zn", "Zn", "Zn", "Zn", "Sb", "Sb", "Sb", "Sb", "Sb", "Sb", "Ga", "Ga", "Ga", "Ga", "Ga", "Ga", "As", "As", "As", "As", "As", "As", "Ga", "Ga", "Ga", "Ga", "Ga", "Ga", "Sb", "Sb", "Sb", "Sb", "Sb", "Sb", "Ga", "Ga", "Ga", "Ga", "Ga", "Ga", "As", "As", "As", "As", "As", "As", "Ga", "Ga", "Ga", "Ga", "Ga", "Ga", "Sb", "Sb", "Sb", "Sb", "Sb", "Sb", "Ga", "Ga", "Ga", "Ga", "Ga", "Ga", "As", "As", "As", "As", "As", "As", "Ga", "Ga", "Ga", "Ga", "Ga", "Ga", "Sb", "Sb", "Sb", "Sb", "Sb", "Sb", "Ga", "Ga", "Ga", "Ga", "Ga", "Ga", "As", "As", "As", "As", "As", "As", "Zn", "Zn", "Zn", "Zn", "Zn", "Zn", "Zn", "Zn", "Zn", "Zn", "Zn", "Zn", "Zn", "Zn", "Zn", "Zn", "Zn", "Zn", "Zn", "Zn", "Zn", "Zn", "Zn", "Zn", "Zn", "Zn", "Zn", "Zn", "Zn", "Zn", "Zn", "Zn", "Zn", "Zn", "Zn", "Zn", "Zn", "Zn", "Zn", "Zn", "Zn", "Zn", "Zn", "Zn", "Zn", "Zn", "Zn", "Zn", "Zn", "Zn", "Zn", "Zn", "Zn", "Zn", "Zn", "Zn", "Zn", "Zn"], "cartesian_positions_angstrom": [[-2.052, 8.324, -15.421], [-3.48, 3.904, -15.415], [0.9, 4.663, -15.368], [3.341, 3.615, -15.237], [-6.522, 7.573, -15.209], [2.368, 9.128, -15.375], [-1.026, 2.809, -15.173], [0.4, 7.389, -15.147], [-4.531, 9.29, -15.091], [5.334, 5.32, -15.268], [-1.531, 5.66, -15.287], [2.895, 6.409, -15.037], [-0.066, 10.041, -14.974], [-3.984, 6.629, -15.046], [-2.582, 10.963, -14.886], [7.74, 4.338, -14.763], [1.453, 1.865, -14.642], [-4.502, 4.988, -13.092], [2.269, 4.803, -13.04], [-2.151, 4.138, -13.07], [0.209, 3.38, -12.92], [1.791, 7.762, -12.908], [-5.075, 7.886, -12.865], [-0.154, 5.912, -12.773], [4.243, 6.598, -12.696], [-0.654, 8.518, -12.88], [-3.052, 9.344, -12.81], [4.647, 3.964, -12.831], [-7.494, 8.39, -12.589], [-1.383, 11.264, -12.48], [-2.534, 6.783, -12.478], [6.608, 5.632, -12.435], [2.223, 2.255, -11.922], [2.035, 10.143, -11.671], [-0.074, 2.039, -10.367], [-4.016, 10.474, -10.411], [-0.107, 10.404, -10.29], [-4.004, 6.275, -10.297], [0.611, 6.263, -10.166], [3.512, 6.285, -10.132], [-4.162, 8.385, -8.745], [-4.22, 4.219, -8.652], [0.01, 12.509, -8.694], [0.046, 4.119, -8.692], [4.14, 4.143, -8.685], [0.011, 8.341, -8.626], [2.084, 8.426, -7.228], [-6.246, 8.37, -7.326], [6.254, 4.197, -7.323], [-2.079, 4.166, -7.337], [-2.1, 8.346, -7.303], [2.088, 4.109, -7.244], [2.088, 6.266, -5.911], [2.089, 10.499, -5.891], [-2.088, 10.451, -5.927], [6.265, 6.271, -5.924], [-2.09, 6.254, -5.927], [2.088, 2.053, -5.89], [4.176, 6.264, -4.326], [-4.176, 6.264, -4.326], [0.0, 10.439, -4.326], [0.0, 2.088, -4.326], [0.0, 6.264, -4.326], [4.176, 2.088, -4.326], [4.176, 8.351, -2.748], [-4.176, 8.351, -2.748], [0.0, 0.0, -2.748], [0.0, 4.176, -2.748], [0.0, 8.351, -2.748], [4.176, 4.176, -2.748], [2.088, 8.351, -1.374], [-6.264, 8.351, -1.374], [6.264, 4.176, -1.374], [-2.088, 4.176, -1.374], [-2.088, 8.351, -1.374], [2.088, 4.176, -1.374], [2.088, 6.264, 0.0], [2.088, 10.439, 0.0], [-2.088, 10.439, 0.0], [6.264, 6.264, 0.0], [-2.088, 6.264, 0.0], [2.088, 2.088, 0.0], [4.176, 6.264, 1.579], [-4.176, 6.264, 1.579], [0.0, 10.439, 1.579], [0.0, 2.088, 1.579], [0.0, 6.264, 1.579], [4.176, 2.088, 1.579], [4.176, 8.351, 3.158], [-4.176, 8.351, 3.158], [0.0, 0.0, 3.158], [0.0, 4.176, 3.158], [0.0, 8.351, 3.158], [4.176, 4.176, 3.158], [2.088, 8.351, 4.531], [-6.264, 8.351, 4.531], [6.264, 4.176, 4.531], [-2.088, 4.176, 4.531], [-2.088, 8.351, 4.531], [2.088, 4.176, 4.531], [2.101, 6.259, 5.914], [2.086, 10.443, 5.899], [-2.094, 10.443, 5.906], [6.255, 6.263, 5.924], [-2.087, 6.264, 5.906], [2.076, 2.09, 5.911], [-4.181, 6.225, 7.476], [4.168, 2.145, 7.482], [0.007, 6.233, 7.49], [-0.001, 10.448, 7.492], [-0.004, 2.089, 7.514], [4.174, 6.237, 7.522], [-4.187, 8.365, 8.955], [0.142, 8.338, 9.029], [8.274, 4.171, 9.097], [0.035, 4.17, 9.115], [4.174, 8.331, 9.093], [4.165, 4.171, 9.166], [-2.058, 8.334, 10.357], [-6.246, 8.353, 10.451], [-2.085, 4.164, 10.471], [2.064, 4.159, 10.557], [2.128, 8.354, 10.525], [6.256, 4.162, 10.58], [-2.14, 2.109, 11.796], [1.856, 2.057, 11.786], [-2.062, 6.253, 11.71], [-2.074, 10.368, 11.758], [-6.186, 6.277, 11.784], [2.078, 6.263, 11.781], [-4.022, 8.213, 11.992], [-2.48, 4.219, 13.487], [0.454, 0.642, 13.822], [-0.039, 3.294, 13.877], [-0.494, 5.937, 13.88], [-1.045, 8.729, 13.857], [3.905, 6.712, 13.804], [4.362, 4.092, 14.009], [-3.537, 9.827, 13.909], [-4.928, 5.151, 13.966], [1.381, 7.728, 13.886], [1.936, 5.004, 14.045], [0.912, 10.402, 14.009], [-1.48, 11.46, 14.016], [-5.465, 7.909, 14.037], [-2.958, 6.878, 14.037], [6.368, 5.749, 14.257], [2.401, 2.37, 14.235], [-0.007, 7.403, 16.221], [-1.932, 5.671, 16.3], [-3.885, 3.982, 16.21], [2.474, 6.48, 16.284], [-2.465, 8.449, 16.153], [-4.409, 6.643, 16.212], [1.962, 9.14, 16.327], [5.398, 2.805, 16.291], [-4.917, 9.438, 16.341], [-6.89, 7.704, 16.252], [-0.483, 10.152, 16.293], [2.927, 3.812, 16.426], [0.957, 2.075, 16.388], [7.374, 4.522, 16.373], [0.496, 4.765, 16.371], [-1.459, 3.047, 16.424], [4.908, 5.521, 16.427], [1.461, 7.68, 18.524], [-0.507, 5.97, 18.658], [-2.471, 4.29, 18.626], [3.904, 6.739, 18.581], [-1.001, 8.692, 18.488], [-2.947, 6.973, 18.444], [-4.939, 5.229, 18.616], [-1.478, 11.412, 18.538], [-3.46, 9.652, 18.569], [-5.428, 7.943, 18.474], [0.958, 10.376, 18.647], [4.387, 4.09, 18.637], [2.449, 2.318, 18.707], [0.433, 0.635, 18.597], [1.904, 4.996, 18.776], [-0.047, 3.317, 18.705], [6.338, 5.8, 18.944]]}, "structure_relaxed_in_r2scan": {"lattice_angstrom": [[8.351, 4.176, 0.0], [-8.351, 8.351, 0.0], [-0.852, 2.894, 36.058]], "species": ["Zn", "Zn", "Zn", "Zn", "Zn", "Zn", "Zn", "Zn", "Zn", "Zn", "Zn", "Zn", "Zn", "Zn", "Zn", "Zn", "Zn", "Zn", "Zn", "Zn", "Zn", "Zn", "Zn", "Zn", "Zn", "Zn", "Zn", "Zn", "Zn", "Zn", "Zn", "Zn", "Zn", "Zn", "Sb", "Sb", "Sb", "Sb", "Sb", "Sb", "Ga", "Ga", "Ga", "Ga", "Ga", "Ga", "As", "As", "As", "As", "As", "As", "Ga", "Ga", "Ga", "Ga", "Ga", "Ga", "Sb", "Sb", "Sb", "Sb", "Sb", "Sb", "Ga", "Ga", "Ga", "Ga", "Ga", "Ga", "As", "As", "As", "As", "As", "As", "Ga", "Ga", "Ga", "Ga", "Ga", "Ga", "Sb", "Sb", "Sb", "Sb", "Sb", "Sb", "Ga", "Ga", "Ga", "Ga", "Ga", "Ga", "As", "As", "As", "As", "As", "As", "Ga", "Ga", "Ga", "Ga", "Ga", "Ga", "Sb", "Sb", "Sb", "Sb", "Sb", "Sb", "Ga", "Ga", "Ga", "Ga", "Ga", "Ga", "As", "As", "As", "As", "As", "As", "Zn", "Zn", "Zn", "Zn", "Zn", "Zn", "Zn", "Zn", "Zn", "Zn", "Zn", "Zn", "Zn", "Zn", "Zn", "Zn", "Zn", "Zn", "Zn", "Zn", "Zn", "Zn", "Zn", "Zn", "Zn", "Zn", "Zn", "Zn", "Zn", "Zn", "Zn", "Zn", "Zn", "Zn", "Zn", "Zn", "Zn", "Zn", "Zn", "Zn", "Zn", "Zn", "Zn", "Zn", "Zn", "Zn", "Zn", "Zn", "Zn", "Zn", "Zn", "Zn", "Zn", "Zn", "Zn", "Zn", "Zn", "Zn"], "cartesian_positions_angstrom": [[-2.09, 8.262, -15.35], [-3.519, 3.855, -15.335], [0.87, 4.641, -15.314], [3.33, 3.629, -15.249], [-6.543, 7.545, -15.214], [2.33, 9.05, -15.34], [-1.053, 2.833, -15.163], [0.363, 7.322, -15.157], [-4.538, 9.281, -15.127], [5.326, 5.338, -15.228], [-1.579, 5.61, -15.293], [2.866, 6.357, -15.126], [-0.118, 9.996, -15.125], [-4.045, 6.571, -15.177], [-2.579, 10.96, -14.981], [7.753, 4.336, -14.956], [1.433, 1.891, -14.742], [-4.499, 5.051, -13.093], [2.286, 4.814, -13.044], [-2.137, 4.156, -13.033], [0.232, 3.346, -12.918], [1.819, 7.76, -12.948], [-5.028, 7.802, -12.998], [-0.118, 5.922, -12.702], [4.238, 6.602, -12.682], [-0.649, 8.521, -12.954], [-3.053, 9.385, -12.802], [4.674, 3.938, -12.885], [-7.452, 8.444, -12.725], [-1.333, 11.29, -12.525], [-2.505, 6.768, -12.434], [6.594, 5.651, -12.389], [2.22, 2.245, -11.858], [2.113, 10.188, -11.573], [-0.074, 2.057, -10.345], [-4.011, 10.487, -10.396], [-0.091, 10.391, -10.317], [-3.936, 6.292, -10.23], [0.609, 6.256, -10.121], [3.517, 6.311, -10.119], [-4.168, 8.408, -8.711], [-4.216, 4.223, -8.613], [0.023, 12.483, -8.707], [0.039, 4.127, -8.656], [4.159, 4.172, -8.68], [-0.008, 8.347, -8.619], [2.071, 8.435, -7.219], [-6.254, 8.375, -7.311], [6.268, 4.2, -7.321], [-2.079, 4.167, -7.304], [-2.102, 8.355, -7.279], [2.1, 4.11, -7.243], [2.087, 6.267, -5.917], [2.088, 10.503, -5.884], [-2.086, 10.458, -5.921], [6.269, 6.265, -5.914], [-2.092, 6.259, -5.915], [2.088, 2.056, -5.884], [4.176, 6.264, -4.326], [-4.176, 6.264, -4.326], [0.0, 10.439, -4.326], [0.0, 2.088, -4.326], [0.0, 6.264, -4.326], [4.176, 2.088, -4.326], [4.176, 8.351, -2.748], [-4.176, 8.351, -2.748], [0.0, 0.0, -2.748], [0.0, 4.176, -2.748], [0.0, 8.351, -2.748], [4.176, 4.176, -2.748], [2.088, 8.351, -1.374], [-6.264, 8.351, -1.374], [6.264, 4.176, -1.374], [-2.088, 4.176, -1.374], [-2.088, 8.351, -1.374], [2.088, 4.176, -1.374], [2.088, 6.264, 0.0], [2.088, 10.439, 0.0], [-2.088, 10.439, 0.0], [6.264, 6.264, 0.0], [-2.088, 6.264, 0.0], [2.088, 2.088, 0.0], [4.176, 6.264, 1.579], [-4.176, 6.264, 1.579], [0.0, 10.439, 1.579], [0.0, 2.088, 1.579], [0.0, 6.264, 1.579], [4.176, 2.088, 1.579], [4.176, 8.351, 3.158], [-4.176, 8.351, 3.158], [0.0, 0.0, 3.158], [0.0, 4.176, 3.158], [0.0, 8.351, 3.158], [4.176, 4.176, 3.158], [2.088, 8.351, 4.531], [-6.264, 8.351, 4.531], [6.264, 4.176, 4.531], [-2.088, 4.176, 4.531], [-2.088, 8.351, 4.531], [2.088, 4.176, 4.531], [2.102, 6.257, 5.915], [2.086, 10.44, 5.896], [-2.096, 10.44, 5.905], [6.259, 6.26, 5.926], [-2.083, 6.261, 5.905], [2.074, 2.089, 5.911], [-4.18, 6.211, 7.466], [4.166, 2.136, 7.48], [0.006, 6.232, 7.493], [0.0, 10.444, 7.485], [-0.001, 2.086, 7.522], [4.175, 6.227, 7.522], [-4.184, 8.347, 8.943], [0.153, 8.34, 9.022], [8.276, 4.158, 9.091], [0.036, 4.17, 9.121], [4.161, 8.322, 9.087], [4.163, 4.16, 9.161], [-2.065, 8.34, 10.336], [-6.217, 8.315, 10.444], [-2.107, 4.173, 10.458], [2.066, 4.151, 10.556], [2.121, 8.342, 10.526], [6.257, 4.131, 10.56], [-2.166, 2.095, 11.734], [1.872, 2.019, 11.754], [-2.114, 6.266, 11.696], [-2.124, 10.347, 11.777], [-6.116, 6.252, 11.792], [2.112, 6.258, 11.796], [-4.002, 8.24, 12.029], [-2.48, 4.222, 13.46], [0.459, 0.654, 13.84], [-0.046, 3.29, 13.913], [-0.499, 5.925, 13.884], [-1.024, 8.731, 13.946], [3.926, 6.702, 13.788], [4.378, 4.088, 14.106], [-3.516, 9.819, 13.959], [-4.922, 5.164, 14.007], [1.398, 7.718, 13.936], [1.939, 4.991, 14.048], [0.915, 10.428, 14.005], [-1.469, 11.466, 14.002], [-5.47, 7.96, 14.088], [-2.962, 6.902, 14.036], [6.378, 5.727, 14.183], [2.412, 2.373, 14.193], [-0.021, 7.426, 16.245], [-1.948, 5.68, 16.29], [-3.908, 3.996, 16.272], [2.462, 6.494, 16.283], [-2.459, 8.445, 16.175], [-4.42, 6.669, 16.241], [1.97, 9.14, 16.304], [5.39, 2.826, 16.296], [-4.917, 9.422, 16.336], [-6.905, 7.712, 16.307], [-0.499, 10.154, 16.296], [2.919, 3.847, 16.4], [0.948, 2.066, 16.342], [7.381, 4.54, 16.356], [0.487, 4.782, 16.374], [-1.473, 3.072, 16.348], [4.909, 5.532, 16.401], [1.469, 7.71, 18.512], [-0.504, 5.996, 18.623], [-2.447, 4.286, 18.603], [3.911, 6.75, 18.566], [-1.0, 8.698, 18.515], [-2.944, 6.978, 18.438], [-4.922, 5.249, 18.581], [-1.48, 11.412, 18.519], [-3.461, 9.679, 18.534], [-5.411, 7.944, 18.507], [0.964, 10.383, 18.577], [4.395, 4.08, 18.623], [2.436, 2.339, 18.584], [0.458, 0.62, 18.587], [1.911, 5.016, 18.726], [-0.031, 3.312, 18.624], [6.362, 5.781, 18.737]]}}], "notes_on_the_results": {"notes": ["in cells 1 and 2 the two interfaces together are rich in the semiconductor's anions, as the search could choose among a face's endings and add atoms; a real contact with fewer to draw on could have another barrier", "at hole barriers under −0.03 eV the Fermi level is inside r²SCAN's own valence band, whose holes may hold the barrier up", "the search could add or remove atoms at the chemical potentials given, as if from a reservoir, and the interface energy includes what that gained; had the two crystals been their only source, with pure elements left over or the alloy's proportions shifted, the same cells would give 0.62 J/m², or less if those elements reacted in turn", "the learned potential has this contact's own cell up to 12% from r²SCAN's, so its choice of cells is less sure", "along (001) this ordered alloy is a stack of pure planes, and the search tried only three of each face's four endings, so which parent compound's layer meets the contact, and a surplus of up to a plane, may come from that limit or from only a slight preference"]}, "run_times": ["structure search with the learned potential PET-MAD, 2 runs (176 to 182 atoms): 837 to 1,183 s each on 16 vCPUs (AMD EPYC).", "r²SCAN relaxation in our DFT code, 2 runs (176 to 182 atoms): 247 to 281 s each on 60 vCPUs (Intel Xeon).", "r²SCAN single point in our DFT code (176 atoms): 842 s on 60 vCPUs (Intel Xeon).", "r²SCAN single point in our DFT code (182 atoms): 124 s on 60 vCPUs (Intel Xeon).", "r²SCAN relaxation of the bulk contact, strained and unstrained, in our DFT code, 2 runs (2 atoms): 297 to 961 s each on 4 vCPUs (Intel Xeon)."]}